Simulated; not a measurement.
{"formula": "MgHgZn2Se4", "space_group": "I-42m", "property": "electric field gradients and quadrupole couplings", "method": {"name": "r²SCAN+rVV10", "program": "dft", "known_error": "These runs use's own PAW data, which differ from the ground state's."}, "notes": ["The gradients are for atoms at rest. Vzz is the tensor's principal value of largest size. A coupling is the size of eQVzz/h, for the isotope's tabulated quadrupole moment Q (Stone, IAEA, INDC(NDS)-0833, 2021).", "Spin–orbit coupling is left out, which can move the gradients at and beside Hg. In our tests it moved some heavy elements' by next to nothing, and Bi's in Bi₂Se₃ by over half.", "We haven't compared a gradient at Hg with measurement, so the known error doesn't cover it.", "The remaining notes are on the crystal's structure and ground state.", "The gap in r²SCAN+rVV10 is typically 20 to 30% too narrow, by our tests.", "With spin–orbit coupling a gap in r²SCAN+rVV10 is usually too narrow, so it needn't be nearer the real one than the gap without."], "values": {"sites": {"Mg": {"Vzz_1e21_V_per_m2": -0.77, "asymmetry": 0.0, "isotope": "25Mg", "quadrupole_coupling_size_MHz": 3.72, "highest_NQR_line_MHz": 1.12}, "Hg": {"Vzz_1e21_V_per_m2": -4.49, "asymmetry": 0.0, "Vzz_axis": "along c", "isotope": "201Hg", "quadrupole_coupling_size_MHz": 42.1, "highest_NQR_line_MHz": 21.0}, "Zn": {"Vzz_1e21_V_per_m2": 1.06, "asymmetry": 0.0, "isotope": "67Zn", "quadrupole_coupling_size_MHz": 3.13, "highest_NQR_line_MHz": 0.94}, "Se": {"Vzz_1e21_V_per_m2": -10.7, "asymmetry": 0.43}}}, "structure": {"cell": {"a": 5.789, "c": 11.845}, "sites": [["Mg", "2a", 0, 0, 0], ["Hg", "2b", 0, 0, 0.5], ["Zn", "4d", 0, 0.5, 0.25], ["Se", "8i", 0.2421, 0.2421, 0.1352]], "relaxed_in": "r²SCAN+rVV10", "starting_structure": "a calculated one from the Alexandria database"}, "ground_state": {"method": "r²SCAN+rVV10", "program": "dft", "energy_above_hull_meV_per_atom": 29, "magnetic_order": "none"}, "run_times": {"this_property": ["r²SCAN+rVV10 single point with electric field gradients (8 atoms, 200 k-points): 32 s on 4 vCPUs (Intel Xeon)."]}}